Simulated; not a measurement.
{"formula": "ScRh2Si", "space_group": "Cmcm", "property": "electric field gradients and quadrupole couplings", "method": {"name": "r²SCAN", "program": "dft", "known_error": "In our tests on 74 crystals, 83 quadrupole couplings of various elements lay typically 10% from the measured ones, and within 25% four times in five, though small ones can be far off."}, "notes": ["The gradients are for atoms at rest. Vzz is the tensor's principal value of largest size. A coupling is the size of eQVzz/h, for the isotope's tabulated quadrupole moment Q (Stone, IAEA, INDC(NDS)-0833, 2021)."], "caution": "Some of these results are doubtful; see the notes after them.", "values": {"sites": {"Sc": {"Vzz_1e21_V_per_m2": -1.61, "asymmetry": 0.27, "Vzz_axis": "along c", "isotope": "45Sc", "quadrupole_coupling_size_MHz": 8.58, "highest_NQR_line_MHz": 1.83}, "Rh": {"Vzz_1e21_V_per_m2": 5.49, "asymmetry": 0.6}, "Si": {"Vzz_1e21_V_per_m2": 3.01, "asymmetry": 0.41}}}, "structure": {"cell": {"a": 3.082, "b": 10.729, "c": 7.208}, "sites": [["Sc", "4c", 0, 0.0294, 0.25], ["Rh", "8f", 0, 0.3628, 0.044], ["Si", "4c", 0, 0.7562, 0.25]], "relaxed_in": "r²SCAN", "starting_structure": "a calculated one from the Open Quantum Materials Database"}, "ground_state": {"method": "r²SCAN", "program": "dft", "energy_above_hull_meV_per_atom": 43, "magnetic_order": "none"}, "notes_on_the_results": {"notes": ["At Rh and Si, a coarser mesh of k-points may change the gradient by up to a quarter, or by 0.04 × 10²¹ V/m² where it is small."]}, "run_times": {"this_property": ["r²SCAN single point with electric field gradients, 2 runs (8 atoms): 14 s (1,800 k-points) and 18 s (3,456 k-points) on 16 vCPUs (AMD EPYC)."]}}